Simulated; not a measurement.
{"formula": "Ti4ZnSiN2", "space_group": "P-6m2", "property": "plasma frequency and Fermi velocity", "method": {"name": "r²SCAN", "program": "The DFT code and BoltzTraP2 26.3.1", "known_error": "In our tests on 28 metals, its plasma frequencies missed the measured ones by 13% in the median and were mostly too high, most of all in the magnets Fe and FeSn, at 1.7 and 2.6 times the measured."}, "notes": ["BoltzTraP2 interpolated the bands from 156 irreducible k-points. The sums over the Fermi surface are at 300 K, without spin–orbit coupling. The plasma frequency is Drude's, unscreened. All electrons are taken to have one mean free path λ, which isn't calculated. Correlations that make electrons heavier are left out."], "values": {"plasma_frequency_eV": 3.5, "rms_fermi_velocity_1e5_m_per_s": 3.32, "resistivity_times_mean_free_path_1e-16_ohm_m2": 14.5, "lowest_plasma_frequency_eV": 1.56, "highest_plasma_frequency_eV": 4.14, "resistivity_times_mean_free_path_along_best_axis_1e-16_ohm_m2": 10.7, "resistivity_times_mean_free_path_along_worst_axis_1e-16_ohm_m2": 49.9}, "structure": {"cell": {"a": 2.996, "c": 13.012}, "sites": [["Ti", "2g", 0, 0, 0.3455], ["Ti", "2h", "1/3", "2/3", 0.1689], ["Zn", "1a", 0, 0, 0], ["Si", "1d", "1/3", "2/3", 0.5], ["N", "2i", "2/3", "1/3", 0.2541]], "relaxed_in": "r²SCAN", "starting_structure": "a calculated one from the Open Quantum Materials Database"}, "ground_state": {"method": "r²SCAN", "program": "dft", "energy_above_hull_meV_per_atom": 78, "magnetic_order": "none"}, "notes_on_the_results": {"notes": ["The plasma frequency is 4.14 eV in the ab plane and 1.56 along c, with a root mean square of 3.50. On their own k-mesh, these sums have 0.54 states per eV and atom at the Fermi level.", "The resistivity times λ is 10.7 × 10⁻¹⁶ Ω m² in the ab plane and 49.9 along c, with a harmonic mean of 14.5."]}, "run_times": {"this_property": ["r²SCAN single point with band energies, 2 runs (8 atoms, 507 k-points): 12 s (bands at 90 k-points) and 18 s (bands at 156 k-points) on 4 vCPUs (AMD EPYC).", "r²SCAN single point with band energies (8 atoms, 507 k-points, bands at 320 k-points): 11 s on 16 vCPUs (AMD EPYC).", "BoltzTraP2, band interpolation and Boltzmann transport, 2 runs (8 atoms, 6 bands): 4 s (90 irreducible k-points) and 4 s (156 irreducible k-points) on 4 vCPUs (AMD EPYC).", "Together these used 5.5 vCPU-minutes."]}}